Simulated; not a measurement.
{"series": "SiHCl2* → SiCl2* + H*, on the clean faces of conductors", "what_changes": "the face", "about": "These values are gathered from the members' own records, and the series may have further members that aren't given here. A pair of members is compared in the methods that have both. The methods disagree on it if two put it in opposite orders, each by more than any stated margin, and it's otherwise too close to tell if one is within that margin. Signs are counted likewise. A percentage is null where the mean size is within the margin. Agreement between methods doesn't show that they're right.", "quantities": [{"quantity": "the reaction's energy, in eV", "methods_and_checks": ["Plane-wave PAW DFT. rev-vdW-DF2 made the structures and vibrations, from starts that learned potentials proposed, and r²SCAN+rVV10, optB88-vdW and RPBE are single points on those structures. optB88-vdW is close kin to rev-vdW-DF2, so their agreement shows little, and RPBE has no dispersion, so it binds large fragments too weakly. A star marks what is adsorbed. Each fragment is alone in its cell on a clean face, where a film that grows is crowded and rough. Energies are electronic, with no zero-point energy unless they say so. Against 9 binding energies of H, O and small molecules on Ru, Rh and Ir, derived from measurements, the mean absolute error was 0.33 eV (29% of the mean size) in rev-vdW-DF2, 0.49 (43%) in r²SCAN+rVV10, 0.33 (29%) in optB88-vdW and 0.29 (25%) in RPBE. In rev-vdW-DF2, all of them were too strong. RPBE's error is mostly that of NH₃ and two alkanes, which it binds too weakly or not at all. In rev-vdW-DF2, 7 differences between them of over 0.2 eV (0.61 on average) were 25% off, and 100% had the right sign. So rev-vdW-DF2 missed our pass mark (0.2 eV and 25%, with differences under 50% off and 85% right in sign). Trends between faces are barely tested. No measured case had a halogen, a precursor or a large ligand, or was on Mo or a compound."], "members": [{"member": "C49-TiSi₂(021)", "rev-vdW-DF2": -0.21, "r²SCAN+rVV10": -0.31, "optB88-vdW": -0.16, "RPBE": -0.25}, {"member": "C54-TiSi₂(111)", "rev-vdW-DF2": -0.12, "r²SCAN+rVV10": -0.14, "optB88-vdW": -0.07, "RPBE": -0.09}, {"member": "C54-TiSi₂(131)", "rev-vdW-DF2": -0.32, "r²SCAN+rVV10": -0.48, "optB88-vdW": -0.25, "RPBE": -0.33}, {"member": "CoSi(100)", "rev-vdW-DF2": 0.27, "r²SCAN+rVV10": 0.32, "optB88-vdW": 0.25, "RPBE": 0.26}, {"member": "CoSi₂(110)", "rev-vdW-DF2": 0.01, "r²SCAN+rVV10": -0.03, "optB88-vdW": 0.02, "RPBE": 0.06}, {"member": "CoSi₂(111)", "rev-vdW-DF2": -0.17, "r²SCAN+rVV10": -0.36, "optB88-vdW": -0.09, "RPBE": -0.21}, {"member": "CsCl-type RuSi(110)", "rev-vdW-DF2": 0.14, "r²SCAN+rVV10": 0.21, "optB88-vdW": 0.14, "RPBE": 0.17}, {"member": "Cu(111)", "rev-vdW-DF2": -0.04, "r²SCAN+rVV10": -0.06, "optB88-vdW": -0.01, "RPBE": -0.05}, {"member": "HfSi(210)", "rev-vdW-DF2": 0.18, "r²SCAN+rVV10": 0.26, "optB88-vdW": 0.26, "RPBE": 0.31}, {"member": "Ir(111)", "rev-vdW-DF2": -0.91, "r²SCAN+rVV10": -1.04, "optB88-vdW": -0.8, "RPBE": -0.89}, {"member": "IrSi(011)", "rev-vdW-DF2": -0.29, "r²SCAN+rVV10": -0.38, "optB88-vdW": -0.28, "RPBE": -0.27}, {"member": "MnP-type RhSi(011)", "rev-vdW-DF2": -0.15, "r²SCAN+rVV10": -0.17, "optB88-vdW": -0.2, "RPBE": -0.19}, {"member": "Mo(110)", "rev-vdW-DF2": -0.23, "r²SCAN+rVV10": -0.22, "optB88-vdW": -0.19, "RPBE": -0.01}, {"member": "Mo(111)", "rev-vdW-DF2": -0.29, "r²SCAN+rVV10": -0.23, "optB88-vdW": -0.29, "RPBE": -0.26}, {"member": "Mo₃Si(110)", "rev-vdW-DF2": 0.18, "r²SCAN+rVV10": 0.17, "optB88-vdW": 0.24, "RPBE": 0.36}, {"member": "Mo₅Si₃(110)", "rev-vdW-DF2": -0.11, "r²SCAN+rVV10": -0.1, "optB88-vdW": -0.11, "RPBE": -0.09}, {"member": "NbSi₂(10-12)", "rev-vdW-DF2": -0.21, "r²SCAN+rVV10": -0.22, "optB88-vdW": -0.19, "RPBE": -0.26}, {"member": "Ni(111)", "rev-vdW-DF2": -0.65, "r²SCAN+rVV10": -0.55, "optB88-vdW": -0.61, "RPBE": -0.73}, {"member": "NiSi(010)", "rev-vdW-DF2": -0.61, "r²SCAN+rVV10": -0.76, "optB88-vdW": -0.61, "RPBE": -0.8}, {"member": "NiSi(111)", "rev-vdW-DF2": -0.55, "r²SCAN+rVV10": -0.65, "optB88-vdW": -0.5, "RPBE": -0.51}, {"member": "NiSi₂(111)", "rev-vdW-DF2": 0.19, "r²SCAN+rVV10": 0.21, "optB88-vdW": 0.21, "RPBE": 0.16}, {"member": "PtSi(011)", "rev-vdW-DF2": -0.33, "r²SCAN+rVV10": -0.32, "optB88-vdW": -0.27, "RPBE": -0.15}, {"member": "Rh(100)", "rev-vdW-DF2": -0.77, "r²SCAN+rVV10": -0.81, "optB88-vdW": -0.72, "RPBE": -0.86}, {"member": "Rh(111)", "rev-vdW-DF2": -0.78, "r²SCAN+rVV10": -0.83, "optB88-vdW": -0.7, "RPBE": -0.9}, {"member": "Rh(211)", "rev-vdW-DF2": -0.96, "r²SCAN+rVV10": -1.04, "optB88-vdW": -0.86, "RPBE": -0.75}, {"member": "Ru(0001)", "rev-vdW-DF2": -0.15, "r²SCAN+rVV10": -0.12, "optB88-vdW": -0.14, "RPBE": -0.13}, {"member": "TaSi₂(10-12)", "rev-vdW-DF2": -0.1, "r²SCAN+rVV10": -0.12, "optB88-vdW": -0.08, "RPBE": -0.14}, {"member": "TiSi(210)", "rev-vdW-DF2": 0.12, "r²SCAN+rVV10": 0.2, "optB88-vdW": 0.19, "RPBE": 0.23}, {"member": "Ti₅Si₃(0001)", "note": "SiHCl2* has no spin in r²SCAN+rVV10, which would make the slab a stronger magnet. Its energy includes rev-vdW-DF2's change with spin less the clean slab's, of -0.01 eV. SiHCl2* had the program's warning on its electronic state: unconfirmed state. SiCl2* has no spin in r²SCAN+rVV10, which would make the slab a stronger magnet. Its energy includes rev-vdW-DF2's change with spin less the clean slab's, of -0.01 eV. SiCl2* had the program's warning on its electronic state: unconfirmed state. H* has no spin in r²SCAN+rVV10, which would make the slab a stronger magnet. Its energy includes rev-vdW-DF2's change with spin less the clean slab's, of -0.03 eV. H* had the program's warning on its electronic state: changed order, unconfirmed state.", "rev-vdW-DF2": -0.97, "r²SCAN+rVV10": -0.96, "optB88-vdW": -0.98, "RPBE": -0.89}, {"member": "W(110)", "rev-vdW-DF2": -0.19, "r²SCAN+rVV10": -0.24, "optB88-vdW": -0.12, "RPBE": 0.01}, {"member": "ZrSi₂(021)", "rev-vdW-DF2": -0.36, "r²SCAN+rVV10": -0.45, "optB88-vdW": -0.3, "RPBE": -0.37}, {"member": "hexagonal MoSi₂(10-11)", "rev-vdW-DF2": -0.74, "r²SCAN+rVV10": -0.87, "optB88-vdW": -0.74, "RPBE": -0.71}, {"member": "tetragonal MoSi₂(110)", "rev-vdW-DF2": 0.1, "r²SCAN+rVV10": -0.07, "optB88-vdW": 0.12, "RPBE": -0.12}, {"member": "tetragonal MoSi₂(112)", "rev-vdW-DF2": -0.25, "r²SCAN+rVV10": -0.31, "optB88-vdW": -0.18, "RPBE": -0.06}, {"member": "tetragonal WSi₂(112)", "rev-vdW-DF2": -0.33, "r²SCAN+rVV10": -0.42, "optB88-vdW": -0.25, "RPBE": -0.14}, {"member": "δ-Ni₂Si(100)", "rev-vdW-DF2": 0.21, "r²SCAN+rVV10": 0.3, "optB88-vdW": 0.22, "RPBE": 0.19}], "agreement": {"margin": 0.05, "all methods but RPBE": {"on_each_member's_sign": {"agree": 33, "disagree": 1, "too_close_to_tell": 2}, "on_each_pair's_order": {"agree": 524, "disagree": 10, "too_close_to_tell": 96}}, "all methods": {"on_each_member's_sign": {"agree": 31, "disagree": 1, "too_close_to_tell": 4}, "on_each_pair's_order": {"agree": 481, "disagree": 46, "too_close_to_tell": 103}}, "r²SCAN+rVV10 against rev-vdW-DF2": {"on_each_member's_sign": {"agree": 33, "disagree": 1, "too_close_to_tell": 2}, "on_each_pair's_order": {"agree": 544, "disagree": 5, "too_close_to_tell": 81}, "mean_difference": -0.0333, "mean_absolute_difference_as_percent_of_the_mean_size": 20.0, "mean_absolute_difference_in_changes_between_members_as_percent_of_their_mean_size": 22.7}, "optB88-vdW against rev-vdW-DF2": {"on_each_member's_sign": {"agree": 34, "disagree": 0, "too_close_to_tell": 2}, "on_each_pair's_order": {"agree": 544, "disagree": 0, "too_close_to_tell": 86}, "mean_difference": 0.0372, "mean_absolute_difference_as_percent_of_the_mean_size": 12.3, "mean_absolute_difference_in_changes_between_members_as_percent_of_their_mean_size": 10.6}, "RPBE against rev-vdW-DF2": {"on_each_member's_sign": {"agree": 31, "disagree": 1, "too_close_to_tell": 4}, "on_each_pair's_order": {"agree": 500, "disagree": 30, "too_close_to_tell": 100}, "mean_difference": 0.0272, "mean_absolute_difference_as_percent_of_the_mean_size": 24.4, "mean_absolute_difference_in_changes_between_members_as_percent_of_their_mean_size": 30.4}}}, {"quantity": "the barrier, as the rise from the reactants to the highest of them, the top and the products, in eV", "methods_and_checks": ["Plane-wave PAW DFT. rev-vdW-DF2 made the structures and vibrations, from starts that learned potentials proposed, and r²SCAN+rVV10, optB88-vdW and RPBE are single points on those structures. optB88-vdW is close kin to rev-vdW-DF2, so their agreement shows little, and RPBE has no dispersion, so it binds large fragments too weakly. A star marks what is adsorbed. Each fragment is alone in its cell on a clean face, where a film that grows is crowded and rough. Energies are electronic, with no zero-point energy unless they say so. Against 15 barriers of small molecules on Ru, Rh, Ir and NiAl, derived from measurements (three are those of functionals that match molecular beams, one of them RPBE), the mean absolute error was 0.41 eV (46% of the mean size) in rev-vdW-DF2, 0.50 (55%) in r²SCAN+rVV10, 0.35 (39%) in optB88-vdW and 0.16 (18%) in RPBE. On average rev-vdW-DF2 put the 7 from the gas 0.56 eV (77%) too low, the 5 splittings on the surface 0.29 eV (31%) too low and the 3 recombinations 0.28 eV (22%) too high. In rev-vdW-DF2, 29 differences between them of over 0.2 eV (0.87 on average) were 58% off, and 86% had the right sign. So rev-vdW-DF2 missed our pass mark (0.2 eV and 25%, with differences under 50% off and 85% right in sign). RPBE met it. Trends between faces are barely tested. No measured case had a halogen, a precursor or a large ligand, or was on Mo or a silicide."]}]}